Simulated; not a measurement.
{"formula": "La3Zn2Al4", "space_group": "C2/m", "property": "relaxed structure and formation energy", "method": {"name": "r²SCAN", "program": "dft", "known_error": "On alloys and other crystals with few anions or none in our tests, it missed measured formation enthalpies by 0.05 eV per atom and volumes by 1.5% on average. Its competing phases and elements may have used any of our builds. Put on one zero, their energies agreed within 0.13 meV per atom in nine of ten, but about one magnetic run in fifty ended in another state."}, "notes": ["DFT took every step of the relaxation. No distortion of lower symmetry was looked for, except any that an order of spins or orbitals brings, so the crystal may be unstable against one.", "The hull is built from a list of measured and predicted phases of these elements, in the same method. Most of those were relaxed by a learned potential and then loosely by DFT, which in a few left the potential's cell as it was.", "The states at the Fermi level are averaged over about 0.1 eV.", "A label such as La1 counts that element's sites, in the structure's order.", "The formation energy is relative to double hcp La, hcp Zn and fcc Al.", "Our list of phases has no other structure of this formula, so none was compared."], "caution": "Some of these results are doubtful; see the notes after them.", "structure": {"cell": {"a": 11.229, "b": 4.594, "c": 8.876, "beta": 106.79}, "sites": [["La", "2a", 0, 0, 0], ["La", "4i", 0.3496, 0, 0.3251], ["Zn", "4i", 0.3552, 0, 0.69], ["Al", "4i", 0.0805, 0, 0.4076], ["Al", "4i", 0.275, 0, 0.9373]], "relaxed_in": "r²SCAN", "before_relaxation": {"source": "a calculated one from the Alexandria database", "space_group": "C2/m", "cell": {"a": 11.201, "b": 4.613, "c": 8.898, "beta": 107.96}, "sites": [["La", "2a", 0, 0, 0], ["La", "4i", 0.3466, 0, 0.3273], ["Zn", "4i", 0.3596, 0, 0.6945], ["Al", "4i", 0.0753, 0, 0.4031], ["Al", "4i", 0.2733, 0, 0.9367]]}}, "values": {"formation_energy_eV_per_atom": -0.463, "energy_above_hull_meV_per_atom": 38, "cohesive_energy_eV_per_atom": 3.7, "band_gap_eV": 0.0, "states_at_fermi_level_per_eV_per_atom": 0.58, "unenhanced_sommerfeld_coefficient_mJ_per_K2_per_mol_of_atoms": 1.37, "density_g_per_cm3": 4.97, "volume_Å3_per_atom": 24.35, "magnetic_order": "ferromagnetic", "kind_of_order_is_decided_in_this_method": false, "net_moment_μB_per_formula_unit": 0.73, "dimensions_of_bonding": 3, "is_polar": false, "nearest_neighbours_Å": {"Zn–Al": 2.6, "La–Zn": 3.22, "La–Al": 3.23}, "neighbours": {"La1": "8 Al (2 at 3.29, 4 at 3.34 and 2 at 3.47 Å) and 4 Zn at 3.59 Å", "La2": "4 Zn (1 at 3.22, 2 at 3.23 and 1 at 3.36 Å), 8 Al at 3.23 to 3.38 Å and 1 La at 3.87 Å", "Zn": "3 Al (1 at 2.60 and 2 at 2.63 Å) and 6 La at 3.22 to 3.59 Å [1 more Al at 3.37 Å]", "Al1": "2 Zn at 2.63 Å, 1 Al at 2.77 Å and 6 La at 3.23 to 3.47 Å [1 more Zn at 3.37 Å]", "Al2": "1 Zn at 2.60 Å, 2 Al at 2.68 Å and 6 La at 3.28 to 3.34 Å"}, "lowest_mixture_of_other_formulas": [{"formula": "La6Zn7Al5", "space_group": "Cm", "share_of_atoms": 0.571, "formation_energy_eV_per_atom": -0.471, "structure_is_from": "our own calculations"}, {"formula": "LaAl2", "space_group": "Fd-3m", "share_of_atoms": 0.429, "formation_energy_eV_per_atom": -0.541, "structure_is_from": "the Materials Project"}], "energy_above_that_mixture_meV_per_atom": 38}, "notes_on_the_results": {"notes": ["A rougher run with slight opposed spins ended close enough in energy to parallel spins that those may not be the lowest, so the kind of order isn't decided.", "Started from a learned potential's guess instead, DFT relaxes the crystal into another form, which isn't clearly lower.", "DFT often gives a metal weak moments that the real one lacks, so this one's may not be real."]}, "run_times": {"relaxation_and_ground_state": ["The learned potential PET-MAD, first guess at the structure, which DFT may not use (9 atoms): 12 s on 4 vCPUs (AMD EPYC).", "r²SCAN single point, 5 runs (9 atoms): from 12 s (192 k-points, light settings) to 24 s (50 k-points, spin-polarised) on 4 vCPUs (AMD EPYC), summing to 79 s.", "r²SCAN single point, 19 runs: from 10 s (9 atoms, 180 k-points, spin-polarised, light settings) to 30 s (9 atoms, 480 k-points, spin-polarised) on 16 vCPUs (AMD EPYC), summing to 5.4 min.", "r²SCAN relaxation, 7 runs (9 atoms): from 9 s (72 k-points, 5 steps) to 85 s (192 k-points, spin-polarised, 10 steps) on 16 vCPUs (AMD EPYC), summing to 3.7 min.", "r²SCAN single point with band energies (9 atoms, 480 k-points, bands at 264 k-points, spin-polarised): 35 s on 16 vCPUs (AMD EPYC).", "Together these used 2.7 vCPU-hours."]}}